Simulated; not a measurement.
{"formula": "Cd3P2", "space_group": "P4_2/nmc", "property": "relaxed structure and ground state", "method": {"name": "PBE0", "program": "dft", "in_general": "The crystal is relaxed with density functional theory in a plane-wave PAW code, using PBE0, a hybrid functional with a quarter of exact exchange, with spin. DFT starts from a learned potential's guess (PET-MAD or PET-OMat) where that lies near the starting structure, and from the starting structure too where the guess goes far. A few collinear magnetic orders are tried wherever a moment survives, and the relaxation keeps the starting symmetry unless such an order lowers it. All this is at 0 K, for perfectly ordered crystals, without zero-point energy, spin–orbit coupling, a Hubbard U or long-range dispersion forces. Here r²SCAN relaxes each crystal first and searches its magnetic orders. PBE0 then relaxes it again on a coarser k-mesh, and its energy is corrected to the usual mesh by the change that r²SCAN shows between the two. In HSE06, where we tested it, that leaves an error of about 2 meV per atom in an insulator, and up to 20 in a metal. Where both functionals give a crystal no moments and a gap of over 0.15 eV, and r²SCAN shows that the coarser mesh displaces its structure, that is corrected in the same way.", "caveats": ["PBE0 is meant for wide gaps. In our tests, those that it put under 5 eV were 0.5 eV too wide on average, though ZnO's and AgCl's were a little too narrow.", "This is the tetragonal Cd₃P₂, of the Zn₃P₂ type. It has also been described as cubic."]}, "structure": {"origin_choice": 2, "cell": {"a": 8.79, "c": 12.347}, "sites": [["Cd", "8g", 0.25, 0.0398, 0.1328], ["Cd", "8g", 0.25, 0.5065, 0.4001], ["Cd", "8g", 0.25, 0.5356, 0.8514], ["P", "4c", 0.75, 0.25, 0.0069], ["P", "4d", 0.25, 0.25, 0.4909], ["P", "8f", 0.0076, 0.9924, 0.25]], "relaxed_in": "PBE0", "starting_structure": "a calculated one from the Materials Project", "before_relaxation": {"space_group": "P4_2/nmc", "origin_choice": 2, "cell": {"a": 8.803, "c": 12.35}, "sites": [["Cd", "8g", 0.25, 0.0389, 0.1323], ["Cd", "8g", 0.25, 0.5069, 0.4002], ["Cd", "8g", 0.25, 0.5353, 0.8505], ["P", "4c", 0.75, 0.25, 0.0078], ["P", "4d", 0.25, 0.25, 0.4909], ["P", "8f", 0.0075, 0.9925, 0.25]]}}, "values": {"volume_Å3_per_atom": 23.85, "density_g_per_cm3": 5.56, "formation_energy_eV_per_atom": -0.136, "band_gap_eV": 1.27, "least_direct_gap_eV": 1.27, "magnetic_order": "none"}, "notes_on_the_results": {"notes": ["Relaxed Cd₃P₂: space group P4_2/nmc, 40 atoms in the primitive cell, 23.85 Å³ per atom, 5.56 g/cm³", "Neighbours: Cd1 has 4 P (1 at 2.55, 2 at 2.61 and 1 at 3.08 Å) [CdP₄ tetrahedron, uneven bonds, angles 100 to 120°]. Cd2 has 4 P (1 at 2.51, 1 at 2.52 and 2 at 2.82 Å, the nearest two 122° apart) [CdP₄ tetrahedron, uneven bonds, angles 98 to 122°]. Cd3 has 4 P (1 at 2.57, 2 at 2.62 and 1 at 3.04 Å) [CdP₄ tetrahedron, uneven bonds, angles 99 to 120°]. P1 has 6 Cd (2 at 2.51, 2 at 2.57 and 2 at 3.08 Å). P2 has 6 Cd (2 at 2.52, 2 at 2.55 and 2 at 3.04 Å). P3 has 6 Cd (2 at 2.61, 2 at 2.62 and 2 at 2.82 Å). The shortest Cd–Cd distance is 3.32 Å.", "Formation energy: −0.136 eV per atom, from hcp Cd (space group P6_3/mmc) and black P (space group Cmce; measured enthalpies usually start from red P or else from white P, which lies higher).", "Magnetism: no moments.", "r²SCAN had relaxed the crystal to 23.83 Å³ per atom.", "Band gap (PBE0): 1.27 eV, direct, at Γ. On this structure r²SCAN's gap is 0.38 eV, and direct. PBE0 is meant for wide gaps. In our tests, those that it put under 5 eV were 0.5 eV too wide on average, though ZnO's and AgCl's were a little too narrow."]}, "run_times": {"this_calculation": ["The learned potential PET-MAD, first guess at the structure, which DFT may not use (40 atoms): 13 s on 4 vCPUs (AMD EPYC).", "r²SCAN single point, 5 runs (40 atoms): from 14 s (18 k-points, spin-polarised) to 52 s (64 k-points) on 16 vCPUs, summing to 2.0 min.", "r²SCAN single point, 2 runs (40 atoms): 26 s (18 k-points, light settings) and 29 s (8 k-points) on 4 vCPUs (AMD EPYC).", "r²SCAN relaxation (40 atoms, 36 k-points, 4 steps): 18 s on 16 vCPUs (AMD EPYC).", "PBE0 relaxation (40 atoms, 8 k-points, 3 steps): 1.7 min on 32 vCPUs (Intel Xeon).", "r²SCAN single point with band energies, 3 runs (40 atoms, 36 k-points): from 12 s (bands at 3 k-points) to 28 s (bands at 33 k-points) on 16 vCPUs (AMD EPYC), summing to 53 s.", "PBE0 single point (40 atoms, 8 k-points): 28 s on 32 vCPUs (AMD EPYC).", "Together these used 2.1 vCPU-hours."]}}